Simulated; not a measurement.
{"material": "amorphous Ca₀.₈Ta₀.₂O₁.₃ on GaN", "family": "amorphous insulators on GaN and silicon carbide", "design": {"channel": "GaN", "host": "Ca", "guest": "Ta", "share": 0.2, "nitrogen": 0}, "what": "one periodic stack of amorphous Ca₀.₈Ta₀.₂O₁.₃ and GaN(0001), with two interfaces", "formula": "Ca40Ga120Ta10H18N120O74", "method": "Quenched from the melt with the learned potential PET-MAD, and partly relaxed in r²SCAN with the channel's inner planes held. The barriers use this stack's line-up, HSE06 edges for the channel, and dielectric-dependent PBE0 edges for the vibrating glass. The channel is two mirrored halves, whose backs are capped with hydrogen and face each other across a gap.", "check_against_measurements": {"summary": "Barriers for holes were compared with 18 photoemission values from three groups, mostly of simple oxides on GaN. A change of insulator within one group's values was 0.63 eV off, against 1.03 eV for predicting no change, but among the metal oxides alone it was hardly better than predicting no change. Barriers for electrons failed the same check (1.6 eV off, no better than no change), and oxynitrides, the interface's own dipole and the other properties are unchecked.", "properties": {"barrier for holes": {"bar": "missed, with an error in a change of 0.63 eV, where 0.5 was allowed and predicting no change gives 1.03", "least_change_taken_as_resolved": "0.65 eV"}}, "failed": {"barrier for electrons": "an error in a change of 1.63 eV, against a bar of 0.50 and 1.60 for predicting no change"}}, "known_limit": "Against 12 measured cases on GaN and SiC, ten of this method's conduction edges were within about 0.8 eV, as often high as low. MgO's was about 3 eV too low, and that of an oxide of Al and Ti 1.5 eV too high. So a change in the barrier for electrons between insulators was no better than predicting none.", "caveats": ["By our own rule, a cell is partly crystallised if its cations' strongest Bragg peak is over half a perfect crystal's. Glassy ones have 0.15 to 0.4 of it, and some lie between.", "The hybrid's gaps of these glasses can miss those of real films by about 2 eV either way. Silica's is 9.9 eV against a measured 8.9 (Afanas'ev and Stesmans, 2000), and MgO's barriers on GaN are 2.3 eV for holes and 0.1 for electrons, against a measured 1.2 and 2.8 (Supardan and colleagues, 2019)."], "quench_ps": 13.8, "partly_crystallised": false, "strongest_bragg_peak_of_the_cations": 0.21, "barriers_ev": {"electrons": 1.462, "holes": 0.872}, "r2scan_gap_at_one_k_point_ev": 1.65, "largest_force_left_ev_angstrom": 0.201, "structure_from_learned_potential": {"lattice_angstrom": [[9.567, 5.524, 0.0], [-9.567, 5.524, 0.0], [0.0, 0.0, 50.972]], "sites_fractional": [["Ga", 0.9922, 0.4896, 0.5512], ["Ga", 0.1602, 0.8246, 0.5515], ["Ga", 0.9947, 0.9953, 0.5425], ["Ga", 0.1735, 0.3417, 0.5523], ["Ga", 0.3349, 0.6692, 0.5549], ["Ga", 0.3265, 0.1599, 0.5517], ["Ga", 0.5139, 0.5017, 0.5485], ["Ga", 0.6678, 0.8316, 0.5521], ["Ga", 0.5086, 0.0079, 0.5541], ["Ga", 0.6696, 0.3491, 0.5485], ["Ga", 0.8143, 0.6497, 0.5479], ["Ga", 0.8454, 0.1679, 0.5537], ["N", 0.164, 0.6593, 0.5392], ["N", 0.3324, 0.9951, 0.5395], ["N", 0.1635, 0.1648, 0.5382], ["N", 0.3442, 0.5062, 0.5394], ["N", 0.5022, 0.8379, 0.5401], ["N", 0.4915, 0.3239, 0.537], ["N", 0.6655, 0.6715, 0.5352], ["N", 0.8291, 0.9983, 0.5372], ["N", 0.6753, 0.1771, 0.5407], ["N", 0.8372, 0.5016, 0.5352], ["N", 0.99, 0.8237, 0.5384], ["N", 0.0047, 0.3317, 0.5379], ["Ga", 0.1668, 0.6648, 0.5007], ["Ga", 0.3342, 0.9993, 0.5008], ["Ga", 0.1688, 0.1693, 0.4992], ["Ga", 0.3347, 0.5021, 0.5005], ["Ga", 0.4993, 0.8335, 0.5012], ["Ga", 0.4986, 0.3318, 0.4989], ["Ga", 0.6663, 0.668, 0.4981], ["Ga", 0.83, 0.9999, 0.4989], ["Ga", 0.6678, 0.1673, 0.5009], ["Ga", 0.8346, 0.4999, 0.498], ["Ga", 0.9994, 0.8302, 0.4988], ["Ga", 0.0003, 0.3328, 0.5001], ["N", 0.0, 0.5, 0.4869], ["N", 0.1667, 0.8333, 0.4869], ["N", 0.0, 0.0, 0.4869], ["N", 0.1667, 0.3333, 0.4869], ["N", 0.3333, 0.6667, 0.4869], ["N", 0.3333, 0.1667, 0.4869], ["N", 0.5, 0.5, 0.4869], ["N", 0.6667, 0.8333, 0.4869], ["N", 0.5, 0.0, 0.4869], ["N", 0.6667, 0.3333, 0.4869], ["N", 0.8333, 0.6667, 0.4869], ["N", 0.8333, 0.1667, 0.4869], ["Ga", 0.0, 0.5, 0.4485], ["Ga", 0.1667, 0.8333, 0.4485], ["Ga", 0.0, 0.0, 0.4485], ["Ga", 0.1667, 0.3333, 0.4485], ["Ga", 0.3333, 0.6667, 0.4485], ["Ga", 0.3333, 0.1667, 0.4485], ["Ga", 0.5, 0.5, 0.4485], ["Ga", 0.6667, 0.8333, 0.4485], ["Ga", 0.5, 0.0, 0.4485], ["Ga", 0.6667, 0.3333, 0.4485], ["Ga", 0.8333, 0.6667, 0.4485], ["Ga", 0.8333, 0.1667, 0.4485], ["N", 0.1667, 0.6667, 0.436], ["N", 0.3333, 1.0, 0.436], ["N", 0.1667, 0.1667, 0.436], ["N", 0.3333, 0.5, 0.436], ["N", 0.5, 0.8333, 0.436], ["N", 0.5, 0.3333, 0.436], ["N", 0.6667, 0.6667, 0.436], ["N", 0.8333, 1.0, 0.436], ["N", 0.6667, 0.1667, 0.436], ["N", 0.8333, 0.5, 0.436], ["N", 0.0, 0.8333, 0.436], ["N", 1.0, 0.3333, 0.436], ["Ga", 0.1667, 0.6667, 0.3976], ["Ga", 0.3333, 1.0, 0.3976], ["Ga", 0.1667, 0.1667, 0.3976], ["Ga", 0.3333, 0.5, 0.3976], ["Ga", 0.5, 0.8333, 0.3976], ["Ga", 0.5, 0.3333, 0.3976], ["Ga", 0.6667, 0.6667, 0.3976], ["Ga", 0.8333, 1.0, 0.3976], ["Ga", 0.6667, 0.1667, 0.3976], ["Ga", 0.8333, 0.5, 0.3976], ["Ga", 0.0, 0.8333, 0.3976], ["Ga", 1.0, 0.3333, 0.3976], ["N", 0.0, 0.5, 0.385], ["N", 0.1667, 0.8333, 0.385], ["N", 0.0, 0.0, 0.385], ["N", 0.1667, 0.3333, 0.385], ["N", 0.3333, 0.6667, 0.385], ["N", 0.3333, 0.1667, 0.385], ["N", 0.5, 0.5, 0.385], ["N", 0.6667, 0.8333, 0.385], ["N", 0.5, 0.0, 0.385], ["N", 0.6667, 0.3333, 0.385], ["N", 0.8333, 0.6667, 0.385], ["N", 0.8333, 0.1667, 0.385], ["Ga", 0.0, 0.5, 0.3466], ["Ga", 0.1667, 0.8333, 0.3466], ["Ga", 0.0, 0.0, 0.3466], ["Ga", 0.1667, 0.3333, 0.3466], ["Ga", 0.3333, 0.6667, 0.3466], ["Ga", 0.3333, 0.1667, 0.3466], ["Ga", 0.5, 0.5, 0.3466], ["Ga", 0.6667, 0.8333, 0.3466], ["Ga", 0.5, 0.0, 0.3466], ["Ga", 0.6667, 0.3333, 0.3466], ["Ga", 0.8333, 0.6667, 0.3466], ["Ga", 0.8333, 0.1667, 0.3466], ["N", 0.1667, 0.6667, 0.3341], ["N", 0.3333, 1.0, 0.3341], ["N", 0.1667, 0.1667, 0.3341], ["N", 0.3333, 0.5, 0.3341], ["N", 0.5, 0.8333, 0.3341], ["N", 0.5, 0.3333, 0.3341], ["N", 0.6667, 0.6667, 0.3341], ["N", 0.8333, 1.0, 0.3341], ["N", 0.6667, 0.1667, 0.3341], ["N", 0.8333, 0.5, 0.3341], ["N", 0.0, 0.8333, 0.3341], ["N", 1.0, 0.3333, 0.3341], ["H", 0.3333, 1.0, 0.3141], ["H", 0.1667, 0.1667, 0.3141], ["H", 0.3333, 0.5, 0.3141], ["H", 0.5, 0.8333, 0.3141], ["H", 0.6667, 0.6667, 0.3141], ["H", 0.6667, 0.1667, 0.3141], ["H", 0.8333, 0.5, 0.3141], ["H", 0.0, 0.8333, 0.3141], ["H", 1.0, 0.3333, 0.3141], ["Ga", 0.994, 0.4971, 0.9983], ["Ga", 0.1687, 0.8351, 0.9993], ["Ga", 0.0055, 0.0034, 0.0001], ["Ga", 0.171, 0.3317, 0.9976], ["Ga", 0.3363, 0.6647, 0.9993], ["Ga", 0.3296, 0.1643, 0.999], ["Ga", 0.5136, 0.4993, 0.9983], ["Ga", 0.6607, 0.828, 0.0014], ["Ga", 0.4964, 0.9927, 0.999], ["Ga", 0.6648, 0.3345, 0.0072], ["Ga", 0.8377, 0.6823, 0.9986], ["Ga", 0.8349, 0.1641, 0.007], ["N", 0.1635, 0.6602, 0.0116], ["N", 0.3373, 0.0031, 0.0126], ["N", 0.1685, 0.1696, 0.0132], ["N", 0.3392, 0.4966, 0.011], ["N", 0.4973, 0.8317, 0.0139], ["N", 0.496, 0.3271, 0.0137], ["N", 0.6688, 0.6671, 0.0136], ["N", 0.8323, 0.9966, 0.0131], ["N", 0.6671, 0.166, 0.0123], ["N", 0.8316, 0.5048, 0.012], ["N", 0.0048, 0.8384, 0.0132], ["N", 0.0023, 0.3335, 0.0117], ["Ga", 0.1673, 0.6667, 0.05], ["Ga", 0.3335, 0.0006, 0.0504], ["Ga", 0.1672, 0.1674, 0.0508], ["Ga", 0.3345, 0.4997, 0.0497], ["Ga", 0.499, 0.8326, 0.0513], ["Ga", 0.4966, 0.3326, 0.0518], ["Ga", 0.6668, 0.6659, 0.051], ["Ga", 0.8335, 0.9971, 0.0518], ["Ga", 0.6646, 0.1645, 0.0523], ["Ga", 0.8357, 0.5036, 0.0511], ["Ga", 0.0012, 0.8341, 0.0508], ["Ga", 0.0035, 0.3361, 0.051], ["N", 0.0, 0.5, 0.0635], ["N", 0.1667, 0.8333, 0.0635], ["N", 0.0, 0.0, 0.0635], ["N", 0.1667, 0.3333, 0.0635], ["N", 0.3333, 0.6667, 0.0635], ["N", 0.3333, 0.1667, 0.0635], ["N", 0.5, 0.5, 0.0635], ["N", 0.6667, 0.8333, 0.0635], ["N", 0.5, 0.0, 0.0635], ["N", 0.6667, 0.3333, 0.0635], ["N", 0.8333, 0.6667, 0.0635], ["N", 0.8333, 0.1667, 0.0635], ["Ga", 0.0, 0.5, 0.1019], ["Ga", 0.1667, 0.8333, 0.1019], ["Ga", 0.0, 0.0, 0.1019], ["Ga", 0.1667, 0.3333, 0.1019], ["Ga", 0.3333, 0.6667, 0.1019], ["Ga", 0.3333, 0.1667, 0.1019], ["Ga", 0.5, 0.5, 0.1019], ["Ga", 0.6667, 0.8333, 0.1019], ["Ga", 0.5, 0.0, 0.1019], ["Ga", 0.6667, 0.3333, 0.1019], ["Ga", 0.8333, 0.6667, 0.1019], ["Ga", 0.8333, 0.1667, 0.1019], ["N", 0.1667, 0.6667, 0.1145], ["N", 0.3333, 1.0, 0.1145], ["N", 0.1667, 0.1667, 0.1145], ["N", 0.3333, 0.5, 0.1145], ["N", 0.5, 0.8333, 0.1145], ["N", 0.5, 0.3333, 0.1145], ["N", 0.6667, 0.6667, 0.1145], ["N", 0.8333, 1.0, 0.1145], ["N", 0.6667, 0.1667, 0.1145], ["N", 0.8333, 0.5, 0.1145], ["N", 0.0, 0.8333, 0.1145], ["N", 1.0, 0.3333, 0.1145], ["Ga", 0.1667, 0.6667, 0.1529], ["Ga", 0.3333, 1.0, 0.1529], ["Ga", 0.1667, 0.1667, 0.1529], ["Ga", 0.3333, 0.5, 0.1529], ["Ga", 0.5, 0.8333, 0.1529], ["Ga", 0.5, 0.3333, 0.1529], ["Ga", 0.6667, 0.6667, 0.1529], ["Ga", 0.8333, 1.0, 0.1529], ["Ga", 0.6667, 0.1667, 0.1529], ["Ga", 0.8333, 0.5, 0.1529], ["Ga", 0.0, 0.8333, 0.1529], ["Ga", 1.0, 0.3333, 0.1529], ["N", 0.0, 0.5, 0.1654], ["N", 0.1667, 0.8333, 0.1654], ["N", 0.0, 0.0, 0.1654], ["N", 0.1667, 0.3333, 0.1654], ["N", 0.3333, 0.6667, 0.1654], ["N", 0.3333, 0.1667, 0.1654], ["N", 0.5, 0.5, 0.1654], ["N", 0.6667, 0.8333, 0.1654], ["N", 0.5, 0.0, 0.1654], ["N", 0.6667, 0.3333, 0.1654], ["N", 0.8333, 0.6667, 0.1654], ["N", 0.8333, 0.1667, 0.1654], ["Ga", 0.0, 0.5, 0.2038], ["Ga", 0.1667, 0.8333, 0.2038], ["Ga", 0.0, 0.0, 0.2038], ["Ga", 0.1667, 0.3333, 0.2038], ["Ga", 0.3333, 0.6667, 0.2038], ["Ga", 0.3333, 0.1667, 0.2038], ["Ga", 0.5, 0.5, 0.2038], ["Ga", 0.6667, 0.8333, 0.2038], ["Ga", 0.5, 0.0, 0.2038], ["Ga", 0.6667, 0.3333, 0.2038], ["Ga", 0.8333, 0.6667, 0.2038], ["Ga", 0.8333, 0.1667, 0.2038], ["N", 0.1667, 0.6667, 0.2164], ["N", 0.3333, 1.0, 0.2164], ["N", 0.1667, 0.1667, 0.2164], ["N", 0.3333, 0.5, 0.2164], ["N", 0.5, 0.8333, 0.2164], ["N", 0.5, 0.3333, 0.2164], ["N", 0.6667, 0.6667, 0.2164], ["N", 0.8333, 1.0, 0.2164], ["N", 0.6667, 0.1667, 0.2164], ["N", 0.8333, 0.5, 0.2164], ["N", 0.0, 0.8333, 0.2164], ["N", 1.0, 0.3333, 0.2164], ["H", 0.3333, 1.0, 0.2364], ["H", 0.1667, 0.1667, 0.2364], ["H", 0.3333, 0.5, 0.2364], ["H", 0.5, 0.8333, 0.2364], ["H", 0.6667, 0.6667, 0.2364], ["H", 0.6667, 0.1667, 0.2364], ["H", 0.8333, 0.5, 0.2364], ["H", 0.0, 0.8333, 0.2364], ["H", 1.0, 0.3333, 0.2364], ["Ca", 0.5738, 0.4747, 0.6636], ["Ca", 0.4278, 0.2857, 0.8795], ["O", 0.4471, 0.819, 0.6967], ["O", 0.4981, 0.5952, 0.6891], ["Ca", 0.8163, 0.7368, 0.7847], ["Ca", 0.1212, 0.7107, 0.8365], ["O", 0.902, 0.3086, 0.891], ["O", 0.5586, 0.4769, 0.965], ["O", 0.1944, 0.3528, 0.5871], ["O", 0.1306, 0.8149, 0.5864], ["Ca", 0.163, 0.6663, 0.9441], ["O", 0.9606, 0.6868, 0.6348], ["O", 0.8551, 0.7154, 0.9637], ["O", 0.1357, 0.5042, 0.9124], ["Ta", 0.5224, 0.8352, 0.9399], ["Ta", 0.1598, 0.1533, 0.9382], ["Ta", 0.0158, 0.3235, 0.6663], ["O", 0.8227, 0.878, 0.8687], ["O", 0.0096, 0.0414, 0.9653], ["Ca", 0.8962, 0.2775, 0.7242], ["O", 0.3994, 0.6983, 0.6466], ["O", 0.1437, 0.7106, 0.8803], ["O", 0.5303, 0.0316, 0.5904], ["O", 0.8722, 0.1432, 0.5881], ["Ca", 0.8914, 0.0911, 0.7892], ["Ta", 0.066, 0.8598, 0.6553], ["O", 0.1038, 0.497, 0.6444], ["Ca", 0.5979, 0.1513, 0.668], ["Ca", 0.8569, 0.9903, 0.6603], ["Ca", 0.6242, 0.7506, 0.8429], ["Ca", 0.2714, 0.1938, 0.6633], ["O", 0.9226, 0.3132, 0.8002], ["O", 0.313, 0.9351, 0.837], ["Ca", 0.6726, 0.6583, 0.717], ["Ta", 0.5499, 0.769, 0.6713], ["Ca", 0.1772, 0.9359, 0.8811], ["O", 0.2929, 0.4429, 0.7821], ["Ca", 0.7731, 0.5151, 0.9472], ["O", 0.8774, 0.7741, 0.7431], ["O", 0.1662, 0.3277, 0.9612], ["O", 0.9371, 0.4769, 0.7493], ["O", 0.6351, 0.9605, 0.6529], ["O", 0.6038, 0.5337, 0.8607], ["Ca", 0.9327, 0.983, 0.72], ["Ca", 0.5095, 0.3439, 0.6062], ["O", 0.9531, 0.1495, 0.8503], ["O", 0.6834, 0.7995, 0.5863], ["O", 0.3275, 0.679, 0.5908], ["O", 0.3193, 0.1622, 0.5875], ["Ca", 0.3873, 0.4915, 0.9427], ["O", 0.1541, 0.0011, 0.9212], ["O", 0.0353, 0.4543, 0.6945], ["O", 0.8931, 0.5645, 0.9083], ["O", 0.3553, 0.6672, 0.9638], ["O", 0.9259, 0.4515, 0.5848], ["Ca", 0.8272, 0.6643, 0.8731], ["Ca", 0.6399, 0.4249, 0.8281], ["O", 0.0759, 0.7346, 0.6817], ["Ca", 0.544, 0.8465, 0.6112], ["O", 0.0147, 0.8379, 0.846], ["O", 0.8281, 0.5412, 0.7981], ["O", 0.4674, 0.2543, 0.6844], ["Ca", 0.625, 0.9716, 0.7221], ["Ca", 0.2888, 0.4903, 0.6217], ["Ta", 0.0032, 0.514, 0.887], ["O", 0.4896, 0.8513, 0.8615], ["Ta", 0.4672, 0.4608, 0.7801], ["Ca", 0.8687, 0.2964, 0.8452], ["O", 0.1791, 0.1224, 0.8595], ["Ca", 0.8388, 0.8866, 0.9404], ["O", 0.365, 0.8286, 0.922], ["Ca", 0.3166, 0.9804, 0.6045], ["Ca", 0.5931, 0.3285, 0.7187], ["O", 0.5002, 0.6837, 0.918], ["Ca", 0.3541, 0.0105, 0.9396], ["Ca", 0.9573, 0.6488, 0.719], ["O", 0.6744, 0.1837, 0.7116], ["O", 0.0766, 0.0823, 0.8083], ["Ca", 0.9772, 0.3131, 0.9367], ["O", 0.7236, 0.8701, 0.6991], ["O", 0.4201, 0.0654, 0.8898], ["O", 0.6876, 0.9698, 0.9233], ["O", 0.1335, 0.4744, 0.8568], ["O", 0.5506, 0.4812, 0.7475], ["O", 0.0977, 0.2387, 0.6457], ["O", 0.9721, 0.1826, 0.6936], ["Ca", 0.07, 0.1458, 0.6046], ["O", 0.9518, 0.469, 0.9631], ["O", 0.8379, 0.2602, 0.6538], ["Ca", 0.1146, 0.2811, 0.8822], ["O", 0.6611, 0.5022, 0.5739], ["O", 0.0333, 0.959, 0.6821], ["O", 0.0024, 0.1397, 0.9179], ["O", 0.8142, 0.8943, 0.8154], ["O", 0.6503, 0.8216, 0.9662], ["O", 0.7563, 0.5265, 0.6978], ["Ca", 0.3374, 0.6823, 0.8887], ["Ca", 0.2943, 0.1177, 0.8203], ["O", 0.5166, 0.9881, 0.9639], ["O", 0.6696, 0.357, 0.6358], ["Ta", 0.975, 0.9909, 0.8406], ["O", 0.3965, 0.3788, 0.6365], ["O", 0.8355, 0.0738, 0.7487], ["O", 0.9816, 0.9379, 0.6304], ["O", 0.3084, 0.1684, 0.9632], ["O", 0.4565, 0.3078, 0.7967], ["O", 0.8957, 0.5111, 0.8547], ["Ta", 0.4799, 0.0248, 0.8577], ["Ca", 0.7792, 0.0485, 0.8846], ["O", 0.5914, 0.6065, 0.802], ["Ca", 0.1609, 0.4172, 0.8159], ["Ca", 0.781, 0.2595, 0.6088], ["Ca", 0.8737, 0.5012, 0.6612], ["O", 0.292, 0.3011, 0.9135], ["O", 0.4973, 0.2108, 0.8449], ["Ta", 0.9454, 0.4806, 0.7851], ["Ca", 0.8031, 0.7365, 0.6133], ["Ca", 0.2322, 0.6625, 0.678], ["O", 0.6821, 0.7352, 0.6487], ["Ca", 0.0954, 0.6225, 0.6072], ["O", 0.2542, 0.9781, 0.6468], ["O", 0.12, 0.5961, 0.7988], ["O", 0.6737, 0.1125, 0.852], ["O", 0.1909, 0.8469, 0.9649]]}, "structure_after_r2scan": {"lattice_angstrom": [[9.567, 5.524, 0.0], [-9.567, 5.524, 0.0], [0.0, 0.0, 50.972]], "sites_fractional": [["Ga", 0.9905, 0.4901, 0.551], ["Ga", 0.1599, 0.8263, 0.5513], ["Ga", 0.9942, 0.9959, 0.5428], ["Ga", 0.1725, 0.3421, 0.5522], ["Ga", 0.332, 0.6688, 0.5547], ["Ga", 0.3268, 0.1617, 0.5515], ["Ga", 0.514, 0.5039, 0.5488], ["Ga", 0.6646, 0.8318, 0.5513], ["Ga", 0.5057, 0.007, 0.5537], ["Ga", 0.6683, 0.3471, 0.5479], ["Ga", 0.8133, 0.6504, 0.5482], ["Ga", 0.8433, 0.1678, 0.5532], ["N", 0.162, 0.66, 0.539], ["N", 0.3315, 0.9964, 0.5391], ["N", 0.163, 0.1656, 0.5381], ["N", 0.3433, 0.5067, 0.5394], ["N", 0.4989, 0.8374, 0.5396], ["N", 0.4924, 0.3265, 0.537], ["N", 0.6654, 0.6725, 0.535], ["N", 0.8286, 0.9987, 0.5371], ["N", 0.6736, 0.1759, 0.5403], ["N", 0.8347, 0.5017, 0.5353], ["N", 0.9893, 0.8243, 0.5383], ["N", 0.0035, 0.3324, 0.5378], ["Ga", 0.1666, 0.6649, 0.5007], ["Ga", 0.3341, 0.9994, 0.5007], ["Ga", 0.1685, 0.1694, 0.4993], ["Ga", 0.3349, 0.5023, 0.5007], ["Ga", 0.4987, 0.8334, 0.5011], ["Ga", 0.4986, 0.3322, 0.499], ["Ga", 0.6663, 0.668, 0.4981], ["Ga", 0.83, 0.9999, 0.499], ["Ga", 0.6676, 0.1671, 0.5008], ["Ga", 0.8346, 0.5002, 0.4981], ["Ga", 0.9991, 0.8302, 0.499], ["Ga", 0.0004, 0.333, 0.5001], ["N", 0.0, 0.5, 0.4869], ["N", 0.1667, 0.8333, 0.4869], ["N", 0.0, 0.0, 0.4869], ["N", 0.1667, 0.3333, 0.4869], ["N", 0.3333, 0.6667, 0.4869], ["N", 0.3333, 0.1667, 0.4869], ["N", 0.5, 0.5, 0.4869], ["N", 0.6667, 0.8333, 0.4869], ["N", 0.5, 0.0, 0.4869], ["N", 0.6667, 0.3333, 0.4869], ["N", 0.8333, 0.6667, 0.4869], ["N", 0.8333, 0.1667, 0.4869], ["Ga", 0.0, 0.5, 0.4485], ["Ga", 0.1667, 0.8333, 0.4485], ["Ga", 0.0, 0.0, 0.4485], ["Ga", 0.1667, 0.3333, 0.4485], ["Ga", 0.3333, 0.6667, 0.4485], ["Ga", 0.3333, 0.1667, 0.4485], ["Ga", 0.5, 0.5, 0.4485], ["Ga", 0.6667, 0.8333, 0.4485], ["Ga", 0.5, 0.0, 0.4485], ["Ga", 0.6667, 0.3333, 0.4485], ["Ga", 0.8333, 0.6667, 0.4485], ["Ga", 0.8333, 0.1667, 0.4485], ["N", 0.1667, 0.6667, 0.436], ["N", 0.3333, 1.0, 0.436], ["N", 0.1667, 0.1667, 0.436], ["N", 0.3333, 0.5, 0.436], ["N", 0.5, 0.8333, 0.436], ["N", 0.5, 0.3333, 0.436], ["N", 0.6667, 0.6667, 0.436], ["N", 0.8333, 1.0, 0.436], ["N", 0.6667, 0.1667, 0.436], ["N", 0.8333, 0.5, 0.436], ["N", 0.0, 0.8333, 0.436], ["N", 1.0, 0.3333, 0.436], ["Ga", 0.1667, 0.6667, 0.3976], ["Ga", 0.3333, 1.0, 0.3976], ["Ga", 0.1667, 0.1667, 0.3976], ["Ga", 0.3333, 0.5, 0.3976], ["Ga", 0.5, 0.8333, 0.3976], ["Ga", 0.5, 0.3333, 0.3976], ["Ga", 0.6667, 0.6667, 0.3976], ["Ga", 0.8333, 1.0, 0.3976], ["Ga", 0.6667, 0.1667, 0.3976], ["Ga", 0.8333, 0.5, 0.3976], ["Ga", 0.0, 0.8333, 0.3976], ["Ga", 1.0, 0.3333, 0.3976], ["N", 0.0, 0.5, 0.385], ["N", 0.1667, 0.8333, 0.385], ["N", 0.0, 0.0, 0.385], ["N", 0.1667, 0.3333, 0.385], ["N", 0.3333, 0.6667, 0.385], ["N", 0.3333, 0.1667, 0.385], ["N", 0.5, 0.5, 0.385], ["N", 0.6667, 0.8333, 0.385], ["N", 0.5, 0.0, 0.385], ["N", 0.6667, 0.3333, 0.385], ["N", 0.8333, 0.6667, 0.385], ["N", 0.8333, 0.1667, 0.385], ["Ga", 0.0, 0.5, 0.3466], ["Ga", 0.1667, 0.8333, 0.3466], ["Ga", 0.0, 0.0, 0.3466], ["Ga", 0.1667, 0.3333, 0.3466], ["Ga", 0.3333, 0.6667, 0.3466], ["Ga", 0.3333, 0.1667, 0.3466], ["Ga", 0.5, 0.5, 0.3466], ["Ga", 0.6667, 0.8333, 0.3466], ["Ga", 0.5, 0.0, 0.3466], ["Ga", 0.6667, 0.3333, 0.3466], ["Ga", 0.8333, 0.6667, 0.3466], ["Ga", 0.8333, 0.1667, 0.3466], ["N", 0.1667, 0.6667, 0.3341], ["N", 0.3333, 1.0, 0.3341], ["N", 0.1667, 0.1667, 0.3341], ["N", 0.3333, 0.5, 0.3341], ["N", 0.5, 0.8333, 0.3341], ["N", 0.5, 0.3333, 0.3341], ["N", 0.6667, 0.6667, 0.3341], ["N", 0.8333, 1.0, 0.3341], ["N", 0.6667, 0.1667, 0.3341], ["N", 0.8333, 0.5, 0.3341], ["N", 0.0, 0.8333, 0.3341], ["N", 1.0, 0.3333, 0.3341], ["H", 0.3333, 1.0, 0.3141], ["H", 0.1667, 0.1667, 0.3141], ["H", 0.3333, 0.5, 0.3141], ["H", 0.5, 0.8333, 0.3141], ["H", 0.6667, 0.6667, 0.3141], ["H", 0.6667, 0.1667, 0.3141], ["H", 0.8333, 0.5, 0.3141], ["H", 0.0, 0.8333, 0.3141], ["H", 1.0, 0.3333, 0.3141], ["Ga", 0.994, 0.4977, 0.9983], ["Ga", 0.1689, 0.8364, 0.9989], ["Ga", 0.006, 0.0047, 0.9994], ["Ga", 0.171, 0.3328, 0.9974], ["Ga", 0.3362, 0.6657, 0.999], ["Ga", 0.3297, 0.1648, 0.9989], ["Ga", 0.515, 0.499, 0.9984], ["Ga", 0.6596, 0.827, 0.0013], ["Ga", 0.4971, 0.9939, 0.9986], ["Ga", 0.6652, 0.3354, 0.0068], ["Ga", 0.8382, 0.6812, 0.9986], ["Ga", 0.8356, 0.1648, 0.0066], ["N", 0.1641, 0.6619, 0.0114], ["N", 0.3377, 0.0035, 0.0123], ["N", 0.1683, 0.1701, 0.0129], ["N", 0.3402, 0.4979, 0.0107], ["N", 0.4973, 0.8326, 0.0136], ["N", 0.4959, 0.327, 0.0136], ["N", 0.6694, 0.6672, 0.0136], ["N", 0.8323, 0.9965, 0.0126], ["N", 0.6674, 0.1665, 0.0122], ["N", 0.8323, 0.5052, 0.0122], ["N", 0.0053, 0.8399, 0.0129], ["N", 0.0029, 0.3344, 0.0117], ["Ga", 0.1672, 0.6669, 0.0499], ["Ga", 0.3335, 0.0006, 0.0502], ["Ga", 0.167, 0.1674, 0.0506], ["Ga", 0.3347, 0.4999, 0.0495], ["Ga", 0.4989, 0.8327, 0.0511], ["Ga", 0.4965, 0.3324, 0.0517], ["Ga", 0.6669, 0.666, 0.051], ["Ga", 0.8335, 0.997, 0.0514], ["Ga", 0.6645, 0.1646, 0.052], ["Ga", 0.8356, 0.5036, 0.0511], ["Ga", 0.0012, 0.8344, 0.0506], ["Ga", 0.0036, 0.3362, 0.051], ["N", 0.0, 0.5, 0.0635], ["N", 0.1667, 0.8333, 0.0635], ["N", 0.0, 0.0, 0.0635], ["N", 0.1667, 0.3333, 0.0635], ["N", 0.3333, 0.6667, 0.0635], ["N", 0.3333, 0.1667, 0.0635], ["N", 0.5, 0.5, 0.0635], ["N", 0.6667, 0.8333, 0.0635], ["N", 0.5, 0.0, 0.0635], ["N", 0.6667, 0.3333, 0.0635], ["N", 0.8333, 0.6667, 0.0635], ["N", 0.8333, 0.1667, 0.0635], ["Ga", 0.0, 0.5, 0.1019], ["Ga", 0.1667, 0.8333, 0.1019], ["Ga", 0.0, 0.0, 0.1019], ["Ga", 0.1667, 0.3333, 0.1019], ["Ga", 0.3333, 0.6667, 0.1019], ["Ga", 0.3333, 0.1667, 0.1019], ["Ga", 0.5, 0.5, 0.1019], ["Ga", 0.6667, 0.8333, 0.1019], ["Ga", 0.5, 0.0, 0.1019], ["Ga", 0.6667, 0.3333, 0.1019], ["Ga", 0.8333, 0.6667, 0.1019], ["Ga", 0.8333, 0.1667, 0.1019], ["N", 0.1667, 0.6667, 0.1145], ["N", 0.3333, 1.0, 0.1145], ["N", 0.1667, 0.1667, 0.1145], ["N", 0.3333, 0.5, 0.1145], ["N", 0.5, 0.8333, 0.1145], ["N", 0.5, 0.3333, 0.1145], ["N", 0.6667, 0.6667, 0.1145], ["N", 0.8333, 1.0, 0.1145], ["N", 0.6667, 0.1667, 0.1145], ["N", 0.8333, 0.5, 0.1145], ["N", 0.0, 0.8333, 0.1145], ["N", 1.0, 0.3333, 0.1145], ["Ga", 0.1667, 0.6667, 0.1529], ["Ga", 0.3333, 1.0, 0.1529], ["Ga", 0.1667, 0.1667, 0.1529], ["Ga", 0.3333, 0.5, 0.1529], ["Ga", 0.5, 0.8333, 0.1529], ["Ga", 0.5, 0.3333, 0.1529], ["Ga", 0.6667, 0.6667, 0.1529], ["Ga", 0.8333, 1.0, 0.1529], ["Ga", 0.6667, 0.1667, 0.1529], ["Ga", 0.8333, 0.5, 0.1529], ["Ga", 0.0, 0.8333, 0.1529], ["Ga", 1.0, 0.3333, 0.1529], ["N", 0.0, 0.5, 0.1654], ["N", 0.1667, 0.8333, 0.1654], ["N", 0.0, 0.0, 0.1654], ["N", 0.1667, 0.3333, 0.1654], ["N", 0.3333, 0.6667, 0.1654], ["N", 0.3333, 0.1667, 0.1654], ["N", 0.5, 0.5, 0.1654], ["N", 0.6667, 0.8333, 0.1654], ["N", 0.5, 0.0, 0.1654], ["N", 0.6667, 0.3333, 0.1654], ["N", 0.8333, 0.6667, 0.1654], ["N", 0.8333, 0.1667, 0.1654], ["Ga", 0.0, 0.5, 0.2038], ["Ga", 0.1667, 0.8333, 0.2038], ["Ga", 0.0, 0.0, 0.2038], ["Ga", 0.1667, 0.3333, 0.2038], ["Ga", 0.3333, 0.6667, 0.2038], ["Ga", 0.3333, 0.1667, 0.2038], ["Ga", 0.5, 0.5, 0.2038], ["Ga", 0.6667, 0.8333, 0.2038], ["Ga", 0.5, 0.0, 0.2038], ["Ga", 0.6667, 0.3333, 0.2038], ["Ga", 0.8333, 0.6667, 0.2038], ["Ga", 0.8333, 0.1667, 0.2038], ["N", 0.1667, 0.6667, 0.2164], ["N", 0.3333, 1.0, 0.2164], ["N", 0.1667, 0.1667, 0.2164], ["N", 0.3333, 0.5, 0.2164], ["N", 0.5, 0.8333, 0.2164], ["N", 0.5, 0.3333, 0.2164], ["N", 0.6667, 0.6667, 0.2164], ["N", 0.8333, 1.0, 0.2164], ["N", 0.6667, 0.1667, 0.2164], ["N", 0.8333, 0.5, 0.2164], ["N", 0.0, 0.8333, 0.2164], ["N", 1.0, 0.3333, 0.2164], ["H", 0.3333, 1.0, 0.2364], ["H", 0.1667, 0.1667, 0.2364], ["H", 0.3333, 0.5, 0.2364], ["H", 0.5, 0.8333, 0.2364], ["H", 0.6667, 0.6667, 0.2364], ["H", 0.6667, 0.1667, 0.2364], ["H", 0.8333, 0.5, 0.2364], ["H", 0.0, 0.8333, 0.2364], ["H", 1.0, 0.3333, 0.2364], ["Ca", 0.5618, 0.4801, 0.6638], ["Ca", 0.4506, 0.2983, 0.8795], ["O", 0.4245, 0.8184, 0.697], ["O", 0.4824, 0.5976, 0.6881], ["Ca", 0.7995, 0.738, 0.7833], ["Ca", 0.2024, 0.729, 0.8359], ["O", 0.891, 0.312, 0.8904], ["O", 0.5608, 0.4747, 0.965], ["O", 0.1919, 0.354, 0.5869], ["O", 0.1313, 0.8221, 0.5862], ["Ca", 0.1565, 0.6678, 0.9436], ["O", 0.9436, 0.6924, 0.6344], ["O", 0.855, 0.7126, 0.9637], ["O", 0.1297, 0.5108, 0.9112], ["Ta", 0.5195, 0.8345, 0.9397], ["Ta", 0.1636, 0.159, 0.9378], ["Ta", 0.0041, 0.3278, 0.6662], ["O", 0.8252, 0.8839, 0.8664], ["O", 0.0083, 0.0418, 0.9644], ["Ca", 0.8821, 0.2872, 0.7239], ["O", 0.3763, 0.7, 0.6468], ["O", 0.1222, 0.7218, 0.8775], ["O", 0.5258, 0.0316, 0.5898], ["O", 0.8698, 0.1465, 0.5877], ["Ca", 0.859, 0.1005, 0.7864], ["Ta", 0.0466, 0.8657, 0.6552], ["O", 0.0839, 0.502, 0.6443], ["Ca", 0.5881, 0.1632, 0.667], ["Ca", 0.8319, 0.9947, 0.6595], ["Ca", 0.6091, 0.7561, 0.8434], ["Ca", 0.2594, 0.1998, 0.6635], ["O", 0.8971, 0.3137, 0.8025], ["O", 0.3309, 0.9716, 0.8341], ["Ca", 0.6482, 0.6597, 0.718], ["Ta", 0.5278, 0.7717, 0.6714], ["Ca", 0.1848, 0.9634, 0.8772], ["O", 0.2753, 0.4395, 0.7874], ["Ca", 0.7741, 0.514, 0.9461], ["O", 0.857, 0.7781, 0.742], ["O", 0.1665, 0.3304, 0.961], ["O", 0.9302, 0.4806, 0.7511], ["O", 0.6092, 0.9634, 0.6532], ["O", 0.617, 0.5567, 0.8597], ["Ca", 0.9124, 0.9862, 0.719], ["Ca", 0.5075, 0.3493, 0.6063], ["O", 0.9679, 0.1696, 0.8522], ["O", 0.6725, 0.8018, 0.5857], ["O", 0.3197, 0.6784, 0.5904], ["O", 0.322, 0.1664, 0.5871], ["Ca", 0.3905, 0.4945, 0.9437], ["O", 0.1562, 0.0099, 0.9193], ["O", 0.0102, 0.4593, 0.6935], ["O", 0.8867, 0.5644, 0.9069], ["O", 0.3507, 0.6691, 0.9634], ["O", 0.923, 0.4542, 0.5845], ["Ca", 0.8397, 0.6758, 0.8715], ["Ca", 0.6452, 0.4398, 0.8277], ["O", 0.0528, 0.7389, 0.6818], ["Ca", 0.5323, 0.8434, 0.6115], ["O", 0.0485, 0.9062, 0.8389], ["O", 0.8183, 0.5535, 0.7971], ["O", 0.4538, 0.26, 0.6839], ["Ca", 0.6051, 0.9797, 0.7208], ["Ca", 0.2747, 0.4889, 0.6223], ["Ta", 0.9966, 0.5165, 0.8837], ["O", 0.4265, 0.8164, 0.8548], ["Ta", 0.4499, 0.4632, 0.7829], ["Ca", 0.8089, 0.2702, 0.847], ["O", 0.248, 0.194, 0.8598], ["Ca", 0.835, 0.8776, 0.9417], ["O", 0.3638, 0.8314, 0.9218], ["Ca", 0.315, 0.9855, 0.6053], ["Ca", 0.5726, 0.3312, 0.719], ["O", 0.492, 0.6821, 0.9176], ["Ca", 0.3498, 0.01, 0.9389], ["Ca", 0.9369, 0.6481, 0.7197], ["O", 0.6611, 0.194, 0.7105], ["O", 0.0589, 0.126, 0.8074], ["Ca", 0.9803, 0.3248, 0.9354], ["O", 0.7026, 0.8735, 0.6982], ["O", 0.4211, 0.0638, 0.8879], ["O", 0.6882, 0.9632, 0.9233], ["O", 0.1394, 0.4939, 0.8578], ["O", 0.5221, 0.4797, 0.7491], ["O", 0.1002, 0.259, 0.6454], ["O", 0.965, 0.1922, 0.6938], ["Ca", 0.0632, 0.1508, 0.6052], ["O", 0.9514, 0.4713, 0.9631], ["O", 0.828, 0.2466, 0.6522], ["Ca", 0.1413, 0.3039, 0.8823], ["O", 0.6593, 0.5084, 0.5745], ["O", 0.0135, 0.9664, 0.6813], ["O", 0.0122, 0.1556, 0.9168], ["O", 0.7953, 0.9049, 0.8126], ["O", 0.6432, 0.8126, 0.9661], ["O", 0.7357, 0.5307, 0.6982], ["Ca", 0.326, 0.68, 0.8895], ["Ca", 0.2664, 0.1236, 0.8196], ["O", 0.5172, 0.991, 0.9633], ["O", 0.6631, 0.357, 0.6364], ["Ta", 0.9464, 0.9993, 0.8366], ["O", 0.3905, 0.3826, 0.6357], ["O", 0.8106, 0.077, 0.7464], ["O", 0.9626, 0.9428, 0.63], ["O", 0.3083, 0.1679, 0.963], ["O", 0.4502, 0.3151, 0.7999], ["O", 0.8777, 0.5004, 0.8536], ["Ta", 0.4866, 0.0248, 0.8567], ["Ca", 0.8123, 0.0646, 0.8884], ["O", 0.5807, 0.6169, 0.8025], ["Ca", 0.122, 0.3614, 0.8203], ["Ca", 0.7772, 0.2608, 0.6085], ["Ca", 0.8649, 0.5093, 0.6618], ["O", 0.303, 0.3084, 0.9151], ["O", 0.5731, 0.2255, 0.8469], ["Ta", 0.9382, 0.4889, 0.7872], ["Ca", 0.7866, 0.7396, 0.6132], ["Ca", 0.2113, 0.6688, 0.6783], ["O", 0.6591, 0.7458, 0.6467], ["Ca", 0.0853, 0.6286, 0.6075], ["O", 0.2344, 0.9818, 0.6464], ["O", 0.114, 0.6087, 0.7985], ["O", 0.6687, 0.0445, 0.8544], ["O", 0.188, 0.8492, 0.9645]]}, "definitions": "The barrier for holes is the channel's valence edge less the insulator's, and that for electrons is the insulator's conduction edge less the channel's. By our own rule, the glass's valence edge passes over one filled level for every 20 anions, which in oxides usually puts it 0.2 to 0.7 eV under the highest, and with nitrogen can put it further. Its conduction edge passes over up to as many empty levels that are spread over fewer than ten atoms.", "run_times": ["r²SCAN and HSE06 on the channel's crystal (4 atoms): 11 s on 16 vCPUs (Intel Xeon).", "melt, quench and vibrations of the glass with PET-MAD, 6 runs (115 atoms): 1,773 to 2,283 s each on 4 vCPUs (AMD EPYC).", "r²SCAN relaxation of the glass in the DFT code, 6 runs (115 atoms): 332 to 1,734 s each on 16 vCPUs (Intel Xeon).", "levels of the glass in the DFT code, once with HSE06 and twice with dielectric-dependent PBE0, 6 runs (115 atoms): 503 to 662 s each on 16 vCPUs (Intel Xeon).", "melt and quench of the insulator on the channel with PET-MAD, 10 runs (292 atoms): 1,267 to 3,493 s each on 16 vCPUs (AMD EPYC, Intel Xeon).", "r²SCAN relaxation of the stack in the DFT code, 10 runs (382 atoms): 546 to 2,180 s each on 16 vCPUs (Intel Xeon)."]}